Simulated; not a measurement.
{"material": "amorphous HfAl₂O₅", "defect": "interstitial K", "method": "These results are calculated by density functional theory, in the hybrid HSE06 unless a key names another functional. The film is modelled by 6 periodic cells, with no surface, which were chosen from 8 for a low energy and a wide gap. First the learned potential PET-MAD-S 1.6 quenched them from the melt at about 70 K/ps, with springs to keep hot anions from pairing. r²SCAN then aged each by keeping whichever of over 100 local disturbances lowered it, and r²SCAN+rVV10 relaxed it to zero stress. Plain r²SCAN then relaxed its atoms once more. Each site is a random hollow of a cell. The film only relaxes about the defect, and isn't melted or annealed with it, so an impurity that was there during growth may be bonded otherwise. The search can move the defect by a bond or more, and to another place at each charge. Our plane-wave PAW DFT code relaxed each charge at fixed volume and spin, first in r²SCAN (500 eV) from distorted starts and from the neighbouring charges' structures, and then in HSE06 (450 eV) from the best of those, at the k-point (¼, ¼, ¼), with Γ too for the band edges. Spin–orbit coupling and zero-point motion are left out. Charged cells have Kumagai and Oba's correction, and vertical levels that of Gake et al., both in our own code, with the film's dielectric constants from perturbation theory in r²SCAN, at Γ in one to three of its cells.", "known_error": "In our tests, mostly on vacancies, H and main-group guests in oxides and nitrides, a site's thermodynamic level in HSE06 moved by 0.05 eV in VASP at the same structures (root mean square), by 0.2 in a cell four times as large, and by 0.2 with 60% more starts, which moved a mean of six sites by 0.1. Most hardly moved, and a few by 1 eV or more. Those starts moved HSE06's vertical levels by 0.4 eV, and formation energies in both HSE06 and r²SCAN by 0.2, apart from two sites in Si₃N₄. Where we compared them, HSE06's gaps of such cells lay from about 1.5 eV under measured ones (SiO₂ and AlN) to about 1 over (Nb₂O₅), so whether a level near an edge is in a real film's gap isn't settled.", "check_against_measurements": "In HSE06, eleven vertical levels in amorphous oxides were 0.9 eV from measured absorption, photoemission and detrapping energies (root mean square), which misses our bar of 0.6, though an absorption also has the attraction that these leave out. The error in a change was 1.2 eV, against 2.1 for predicting none. HSE06's thermodynamic levels in two silicate glasses failed against redox potentials in melts: under 80% of pairs were in order, and changes were worse than predicting none. A melt compensates each charge and these cells don't, and the errors follow the defect's charge, by about 1 eV for each unit.", "definitions": "A level is the Fermi level at which two relaxed charges are equal in energy, whatever barrier lies between them. A vertical level keeps the atoms of its first charge, and has no attraction between electron and hole. Each method's edges are its own highest filled and lowest empty levels of the same cell with nothing added. They can be tail states, and they and the film's own traps can lie on the miscoordinated atoms that a fast quench leaves. U is the level at which a charge gains an electron less that at which it loses one. It is given only at sites where every carrier is on or beside the defect, and the spin on the K changes in both steps with no bond between anions made or broken, so its mean needn't be the difference of the mean levels. A carrier counts as spread if under about half of it lies in a sphere of 15 atoms' volume. So small a cell can't hold a shallow, hydrogen-like state. A state with no unpaired electron is spin-restricted. Each method has its own state of each charge, which is the lowest that it found, except that one with a spread carrier has to be 0.7 eV lower to count, and one with a carrier trapped elsewhere 0.5 eV. Charges that weren't tried can be lower, as the film itself can trap further carriers. A bond is any contact within 0.45 Å of the covalent radii's sum that no third atom bridges at over 80°. Formation energies have the Fermi level at the method's own valence edge, and exchange atoms with bcc K. They leave out what the glass itself gained, where undoing the defect shows a gain. If the K held all the change, its formal valence would be the charge. An atom's spin or share is that in its Voronoi cell.", "charges_tried": ["+1", "0"], "site": "2 of 6", "place_angstrom": [2.02, 3.3, 2.14], "the_host_cells_atoms_by_number_of_bonds_in_r2scan": {"Al": {"4": 13, "5": 8, "6": 7}, "Hf": {"6": 6, "7": 7, "8": 1}, "O": {"2": 2, "3": 49, "4": 19}}, "structure_before_relaxing_made_from_the_r2scan_host": {"lattice_angstrom": [[10.732, -0.236, -0.228], [-0.23, 10.615, 0.02], [-0.227, 0.023, 10.949]], "positions_angstrom": {"Al1": [4.7, 9.43, 9.65], "Al2": [2.92, 1.14, 8.83], "Al3": [5.49, 3.4, 0.52], "Al4": [5.31, 6.59, 3.25], "Al5": [2.24, 4.52, 8.93], "Al6": [5.73, 9.26, 7.14], "Al7": [6.22, 8.2, 0.74], "Al8": [2.58, 7.55, 4.81], "Al9": [5.25, 9.54, 4.17], "Al10": [9.05, 7.23, 0.06], "Al11": [7.95, 2.32, 3.15], "Al12": [4.5, 2.11, 3.25], "Al13": [7.86, 7.38, 3.32], "Al14": [5.04, 6.18, 6.59], "Al15": [5.91, 1.43, 9.15], "Al16": [9.43, 2.27, 7.7], "Al17": [-0.6, 1.37, 5.15], "Al18": [4.65, 0.27, 1.13], "Al19": [2.67, 4.89, 3.55], "Al20": [5.08, 3.78, 8.22], "Al21": [10.55, 3.86, 3.59], "Al22": [0.62, 2.43, 10.45], "Al23": [8.09, 4.91, 1.52], "Al24": [1.06, 1.83, 2.57], "Al25": [8.66, 4.99, 9.36], "Al26": [5.43, 4.01, 4.84], "Al27": [6.66, 6.83, 8.88], "Al28": [0.74, 5.28, 6.14], "Hf29": [8.53, -0.19, 9.1], "Hf30": [0.55, 10.45, 7.16], "Hf31": [2.9, 3.01, 6.3], "Hf32": [6.69, 1.67, 5.87], "Hf33": [3.79, 6.57, 0.07], "Hf34": [2.6, 7.97, 8.03], "Hf35": [10.46, 7.96, 4.89], "Hf36": [9.47, 9.7, 1.72], "Hf37": [1.23, 9.52, 10.48], "Hf38": [2.37, 10.08, 3.18], "Hf39": [0.43, 5.35, 0.76], "Hf40": [8.85, 2.06, 0.38], "Hf41": [9.8, 7.6, 8.19], "Hf42": [8.47, 5.2, 6.17], "O43": [7.37, 1.32, 10.04], "O44": [5.61, 3.12, 9.79], "O45": [8.56, 1.0, 2.12], "O46": [9.34, 3.96, -0.15], "O47": [6.26, 10.12, 8.63], "O48": [1.96, 6.53, 0.77], "O49": [9.52, 6.05, 1.44], "O50": [4.96, 7.33, 1.59], "O51": [9.13, 8.64, 3.42], "O52": [10.24, 9.81, 8.72], "O53": [1.07, 6.51, 4.94], "O54": [5.51, 7.72, 10.0], "O55": [2.69, 1.59, 3.19], "O56": [4.2, 3.96, 3.42], "O57": [10.38, 6.22, 6.79], "O58": [1.9, 4.11, 4.96], "O59": [4.45, 4.78, 0.48], "O60": [4.18, 9.16, 7.9], "O61": [0.35, -0.11, 5.1], "O62": [10.02, 4.21, 5.24], "O63": [8.95, 3.92, 7.9], "O64": [4.89, 0.15, 2.99], "O65": [1.16, 4.1, 10.24], "O66": [5.64, 5.45, 8.22], "O67": [8.44, 1.53, 4.71], "O68": [5.61, 9.82, 0.44], "O69": [3.46, 6.46, 3.61], "O70": [-0.24, 8.7, 0.62], "O71": [7.01, 5.95, 2.56], "O72": [1.09, 4.65, 2.64], "O73": [3.33, 3.12, 8.55], "O74": [2.4, 1.25, 7.08], "O75": [1.44, 8.68, 6.45], "O76": [8.18, 8.29, 9.41], "O77": [8.15, 6.2, 7.97], "O78": [7.16, 3.35, 1.19], "O79": [6.3, 2.51, 3.73], "O80": [7.91, 8.2, 1.21], "O81": [7.03, 3.76, 5.82], "O82": [9.57, 8.8, 6.56], "O83": [0.73, 0.12, 2.37], "O84": [0.29, 2.5, 1.15], "O85": [4.73, 2.02, 1.36], "O86": [9.45, 0.06, -0.01], "O87": [5.92, 10.25, 5.67], "O88": [3.42, 6.95, 6.39], "O89": [2.99, 6.09, 9.05], "O90": [5.65, 2.14, 7.56], "O91": [9.93, 6.18, 9.88], "O92": [-0.16, 1.77, 6.82], "O93": [1.49, 4.33, 7.38], "O94": [4.53, 2.18, 5.2], "O95": [6.24, 8.18, 3.67], "O96": [9.89, 1.83, 9.33], "O97": [4.4, 0.63, 9.7], "O98": [8.98, 3.76, 2.75], "O99": [2.82, 10.04, 1.22], "O100": [1.99, 10.06, 8.61], "O101": [8.11, 1.12, 7.39], "O102": [6.15, 7.59, 7.14], "O103": [7.46, 5.95, 10.43], "O104": [1.76, 1.18, 10.21], "O105": [3.13, 8.56, 10.18], "O106": [1.31, 8.53, 3.74], "O107": [0.9, 7.92, 9.18], "O108": [0.13, 2.37, 3.92], "O109": [3.63, 9.02, 4.52], "O110": [5.69, 5.81, 4.9], "O111": [8.69, 6.62, 4.74], "O112": [4.43, 4.34, 6.48], "K113": [2.02, 3.3, 2.14]}}, "gap_in_hse06_ev": 5.89, "gap_in_r2scan_ev": 4.81, "levels": [{"charges": "+1/0", "above_valence_edge_in_hse06_ev": 5.51, "below_conduction_edge_in_hse06_ev": 0.37, "above_valence_edge_in_r2scan_ev": 4.63, "notes_on_hse06": ["Here a carrier lies mainly on the film's atoms beyond the defect's first neighbours at charge 0, in a trap that the film has anyway or that the defect made."]}], "states_in_hse06": [{"charge": "+1", "unpaired_electrons": 0, "lowest_of_the_charges_tried_at_fermi_levels": "below 5.51 eV", "formation_energy_in_r2scan_ev": -2.61, "correction_included_in_hse06_ev": 0.34, "bonds_of_the_added_K": "O at 2.42, O at 2.44, O at 2.53, O at 2.69, O at 2.69, O at 2.70, O at 2.73, O at 2.97, O at 3.06 Å", "unpaired_electrons_tried_in_either_method": [0], "starts": {"HSE06": 1, "r²SCAN": 7}, "largest_force_ev_per_angstrom": 0.025, "relaxed_positions_of_atoms_that_moved_over_0.15_angstrom": {"Al3": [5.72, 3.41, 0.42], "Al13": [7.81, 7.42, 3.48], "Al19": [2.53, 5.06, 3.71], "Al23": [8.11, 4.92, 1.78], "O44": [5.78, 3.11, 9.7], "O46": [9.45, 3.9, -0.24], "O48": [2.09, 6.26, 0.75], "O58": [1.78, 4.0, 4.95], "O59": [4.69, 4.81, 0.35], "O85": [4.88, 2.07, 1.32], "O90": [5.51, 2.07, 7.53], "O98": [8.98, 3.78, 2.9], "K113": [2.86, 3.43, 1.14]}}, {"charge": "0", "unpaired_electrons": 1, "carriers": "some trapped elsewhere in the film", "lowest_of_the_charges_tried_at_fermi_levels": "above 5.51 eV", "formation_energy_in_r2scan_ev": 2.02, "bonds_of_the_added_K": "O at 2.43, O at 2.45, O at 2.52, O at 2.54, O at 2.76, O at 2.79, O at 2.80, O at 2.94, O at 2.96 Å", "atoms_with_most_spin": [{"atom": "Hf38", "spin": 0.58, "from_the_added_atom_angstrom": 4.5, "bonds": "O at 1.98, O at 2.10, O at 2.16, O at 2.17, O at 2.32, O at 2.37 Å"}], "other_minima": [{"uncorrected_energy_over_this_in_hse06_ev": 0.11, "unpaired_electrons": 1}, {"uncorrected_energy_over_this_in_hse06_ev": 0.32, "unpaired_electrons": 1}], "unpaired_electrons_tried_in_either_method": [1], "starts": {"HSE06": 3, "r²SCAN": 14}, "largest_force_ev_per_angstrom": 0.043, "relaxed_positions_of_atoms_that_moved_over_0.15_angstrom": {"Al3": [5.78, 3.42, 0.38], "Al13": [7.81, 7.39, 3.49], "Al21": [10.66, 3.79, 3.68], "Al22": [0.49, 2.45, 10.34], "Al23": [8.14, 4.91, 1.8], "O43": [7.33, 1.19, 10.16], "O44": [5.86, 3.12, 9.65], "O46": [9.47, 3.88, -0.24], "O48": [2.13, 6.21, 0.75], "O55": [2.75, 1.7, 2.89], "O59": [4.75, 4.81, 0.3], "O61": [0.19, -0.19, 5.18], "O78": [7.34, 3.41, 1.2], "O85": [4.98, 2.08, 1.28], "O90": [5.5, 2.07, 7.5], "O98": [9.02, 3.77, 2.91], "O99": [2.79, 10.28, 1.05], "O101": [7.97, 1.18, 7.44], "O104": [1.73, 1.31, 10.1], "K113": [2.92, 3.37, 0.99]}}]}